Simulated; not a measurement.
{"formula": "Li3N", "space_group": "P6/mmm", "property": "the formation energy and the cohesive energy", "method": {"name": "the RPA on formation and cohesion, starting from the crystal as relaxed in r²SCAN", "program": "VASP 6.6.1", "as_run": ["VASP calculated the energy by the RPA, with exact exchange, on r²SCAN's orbitals, for the structure that r²SCAN relaxed, and moved no atom."], "by_quantity": ["formation energy, cohesive energy: RPA"], "in_general": "Exact exchange plus correlation in the random-phase approximation (RPA), on r²SCAN's orbitals, for the relaxed crystal, its elements and most free atoms, without vibrations. It takes metals and magnets. In our tests it missed 41 measured formation enthalpies by 0.05 eV per atom on average, and r²SCAN by 0.07. Twelve light insulators' cohesive energies were 0.1 to 0.4 eV per atom below the measurements in Goldzak et al. (2022). VASP gives the exchange and correlation energies. In a second check, our DFT code repeats them for the crystal and most elements, but no free atom. Our own scripts combine and extrapolate runs with several cutoffs, k-meshes, boxes and frozen cores.", "caveats": ["The error is judged from the changes with the k-mesh and from tests against a second program. The cohesive energy's error also has an allowance for the free atoms, which is largest, and partly a guess, for an open d shell. Both errors leave out the RPA's own error.", "The RPA's orbitals, r²SCAN's and not PBEsol's, were chosen here partly because they matched measured energies and volumes slightly better, in tests that may have included this crystal."]}, "notes": ["VASP calculated the energy by the RPA, with exact exchange, on r²SCAN's orbitals, for the structure that r²SCAN relaxed, and moved no atom.", "The error is judged from the changes with the k-mesh and from tests against a second program. The cohesive energy's error also has an allowance for the free atoms, which is largest, and partly a guess, for an open d shell. Both errors leave out the RPA's own error. Between two forms of one formula the elements cancel, which usually leaves an error of 0.01 to 0.025 eV per atom. The calculations went as far as 64 k-points for Li₃N."], "values": {"formation_energy_by_the_RPA_in_eV_per_atom": -0.45, "cohesive_energy_by_the_RPA_in_eV_per_atom": 2.71}, "structure": {"cell": {"a": 3.61, "c": 3.856}, "sites": [["Li", "1a", 0, 0, 0], ["Li", "2d", "1/3", "2/3", 0.5], ["N", "1b", 0, 0, 0.5]], "relaxed_in": "r²SCAN", "starting_structure": "a measured one from the Crystallography Open Database"}, "notes_on_the_results": {"notes": ["Formation energy by the RPA: −0.45 ± 0.03 eV per atom, from bcc Li (space group Im-3m) and N₂ molecules, whose energies were found beforehand. Solid Li is as r²SCAN+rVV10 relaxed it.", "r²SCAN itself gives a formation energy of −0.446 eV per atom.", "Cohesive energy by the RPA: 2.71 ± 0.05 eV per atom, from free atoms, without zero-point motion. For comparison, it gives 1.43 for bcc Li and 4.77 for N₂ molecules, in eV per atom.", "r²SCAN itself gives a cohesive energy of 2.83 eV per atom. On the same structure as the RPA, exact exchange alone gives 1.4 eV per atom."], "on_the_method": {"uncertainty_of_the_calculation": {"formation energy": "0.03 eV per atom", "cohesive energy": "0.05 eV per atom"}}}, "run_times": {"this_calculation": ["Choice of k-meshes: 1 s on 4 vCPUs (Intel Xeon).", "VASP, r²SCAN ground state, 4 runs (4 atoms): from 9 s (3×3×3 k-mesh) to 23 s (12×12×12 k-mesh) on 16 vCPUs, summing to 57 s.", "VASP, RPA@r²SCAN total energy with its ground state (4 atoms, 3×3×3 k-mesh, 540 eV cutoff, all bands, 360 eV response cutoff): 2.6 min on 16 vCPUs (AMD EPYC).", "VASP, RPA@r²SCAN total energy at reduced cutoffs with its ground state, 2 runs (4 atoms, 400 eV cutoff, bands to 220 eV, 150 eV response cutoff): 24 s (3×3×3 k-mesh) and 49 s (4×4×4 k-mesh) on 16 vCPUs (AMD EPYC).", "Together these used 76 vCPU-minutes."]}}